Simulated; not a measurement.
{"molecule": "Ti(NH2)", "what": "How amidotitanium ionises, takes up an electron and breaks into ions, in the gas", "formula": "H2NTi", "ligands": {"NH2": "amido"}, "about": "Each species is calculated as one molecule in vacuum, in its lowest form found. Molecules are chosen to fill series, and some have never been made.", "series": ["The ions of M(NH2), in the gas", "The ions of TiX, in the gas", "The ions of TiFₙ(NH2), in the gas", "The ions of TiClₙ(NH2), in the gas", "The ions of Ti(NH2)ₙ, in the gas", "The ions of Ti(NH2)(NMe2)ₙ, in the gas", "Ions by the loss of NH2 from M(NH2), in the gas", "Ions by the loss of X from TiX, in the gas", "Ions by the loss of NH2 from TiFₙ(NH2), in the gas", "Ions by the loss of NH2 from TiClₙ(NH2), in the gas", "Ions by the loss of NH2 from Ti(NH2)ₙ, in the gas", "Ions by the loss of NH2 from Ti(NH2)(NMe2)ₙ, in the gas"], "method": {"program": "PySCF 2.15.1, with density fitting. Our own code converges most of its orbitals, by direct minimisation, moves the atoms, and does some of its sums in a faster order.", "structures": "Relaxed in ωB97X-D3(BJ) and def2-TZVP (def2-SVP on C and H past 12 atoms), with core potentials beyond Kr, and with diffuse s and p functions for an anion. Differences of its forces gave the harmonic vibrations. Hirshfeld's charges and spins rest on spherical, spin-restricted Hartree–Fock atoms in their ground configurations, with fractional fillings.", "search": "A neutral's shapes, conformers and spins were searched with the learned potential OrbMol-v2, and then with DFT. Each ion was relaxed in its likely spins, first in def2-SVP, from the neutral's structure, from forms that the potential proposed and, with up to 8 atoms, from stretched and bent ones. It's the lowest form that any start reached, even if its bonds changed. Other isomers weren't searched for, and may lie lower.", "energies": "Differences of single points on those structures, with all electrons and scalar relativity (X2C), in x2c-TZVPPall with diffuse s, p and d functions (on H, x2c-TZVPall with a diffuse s). Each electronic state is the lowest found in ωB97X-D3(BJ), and the other methods start from it. Open shells are unrestricted, and so is a singlet where that was found to lower it. The main method is ωB97M-V, whose VV10 term is added after convergence, and B2GP-PLYP is a double hybrid. Each species has the spin that is lowest in ωB97M-V, unless all three other functionals put another lower. PBE0, and r²SCAN more so, tend to spread a hole or an extra electron too widely, which makes such ions too stable. An anion counts only if it holds its electron, in ωB97M-V and at its own structure, since the energy of one that doesn't depends on the basis.", "CCSD(T)": "On BHandHLYP's determinant of the same state, in x2c-QZVPPall with diffuse s to f functions (on H, x2c-TZVPPall with diffuse s and p). The empty orbitals are cut to the natural ones with fillings over about 10⁻⁴, and MP2 adds the rest. The valence is correlated, with the outer core of groups 1 to 12 and the filled d shell of groups 13 and 14. It isn't extrapolated to a complete basis.", "shared_terms": "Every method's value includes the same spin–orbit shift, from two-component X2C with Boettger's screening, in a split-valence basis, with 30% exact and 70% non-collinear Slater exchange, whose spin part is scaled where a transition metal's spin would otherwise change. In tests that scaling itself lowered a state by up to 0.14 eV (2% of an ionisation energy), and which states had it isn't recorded. The shift can also miss much of a degenerate level's lowering, which matters most in small radicals of heavy metals. Adiabatic values and thresholds are for 0 K, with the same unscaled zero-point energies. Vertical ones have none. An affinity is positive where the anion lies below the neutral.", "neutrals_whose_search_was_refined_in_PBE0-D3(BJ)_in_dft": ["NH2"]}, "checks_against_measurements": ["On 24 measured vertical ionisation energies of transition metals' compounds (d⁰ and d¹⁰ halides and oxides, metallocenes and two carbonyls), ωB97M-V is off by a mean of 0.22 eV (2.3%), which passes the limit of 5% that was set beforehand, as do its trends. It had no case like this one, so this counts as unchecked.", "On 23 measured adiabatic ionisation energies of transition metals' compounds (small oxides, carbonyls, Cp compounds and three monofluorides), ωB97M-V is off by a mean of 0.22 eV (2.9%), which passes the limit of 5% that was set beforehand, as do its trends. It had no case like this one, so this counts as unchecked.", "On 36 measured adiabatic electron affinities of transition metals' compounds (mostly oxides and carbonyls, with only two halides), ωB97M-V is off by a mean of 0.20 eV (9.8%), which passes the limit of 12% that was set beforehand, as do its trends. It had no case like this one, so this counts as unchecked.", "On 14 measured vertical detachment energies (two thirds of them of metal halides' closed-shell anions), ωB97M-V is off by a mean of 0.13 eV (2.7%), but that is too few to judge. It gave no value for 1 more. Its mean signed error is -2.0%, and its largest is 0.22 eV. Its differences between related molecules are 17% off, and 5 of the 5 that are clearly not zero have the right sign. The other methods' mean errors are PBE0-D3(BJ) 11.1% on 14, r²SCAN-D4 15.0% on 14, B2GP-PLYP-D3(BJ) 5.4% on 14, CCSD(T) 1.2% on 14.", "On 16 measured thresholds of dissociative ionisation (of halomethanes, three hydrides and three carbonyls), ωB97M-V is off by a mean of 0.25 eV (2.1%), which passes the limit of 3% that was set beforehand, as do its trends. It had no case like this one, so this counts as unchecked.", "Vertical affinities and the other thresholds have no check of their own."], "check_of_the_search": "120 of these molecules, of up to 25 atoms, were drawn at random and calculated again from other starts, with twice the search. Of 63 main-group ones, 59 kept their ionisation energies and adiabatic affinity within 0.05 eV (about 0.5% of an ionisation energy), and in 1 a value changed by over 0.2 eV or only one search found the ion. Of 57 with a transition metal, 54 kept their ionisation energies and adiabatic affinity within 0.05 eV (about 0.5% of an ionisation energy), and in none a value changed by over 0.2 eV or only one search found the ion.", "check_in_a_second_code": "Psi4 1.11 repeated ωB97M-V's single points for 56 small molecules drawn at random, from its own first guess and with no search for the electronic state. Of 99 adiabatic ionisation energies and affinities, 88 agree within 0.02 eV (about 0.2% of an ionisation energy, or 1% of an affinity), and 9 differ by over 0.1 eV. In 8 of those Psi4's total energies are the higher, as they would be if it stopped in a higher state. The median difference is 0.3 meV. ", "doubts": ["Some of these results are doubtful; see the notes after them."], "ionisation": {"vertical_ionisation_energy": {"eV": {"ωB97M-V": 6.18, "PBE0-D3(BJ)": 6.33, "r²SCAN-D4": 6.42, "B2GP-PLYP-D3(BJ)": 6.23, "CCSD(T)": 6.3}, "agreement": "They agree on its sign, and span 0.24 eV (4% of ωB97M-V's).", "of_which_eV": {"spin–orbit": 0.0}}, "adiabatic_ionisation_energy": {"eV": {"ωB97M-V": 6.16, "PBE0-D3(BJ)": 6.3, "r²SCAN-D4": 6.4, "B2GP-PLYP-D3(BJ)": 6.22, "CCSD(T)": 6.29}, "agreement": "They agree on its sign, and span 0.24 eV (4% of ωB97M-V's).", "of_which_eV": {"zero-point": 0.02, "spin–orbit": 0.0}}, "the_ion's_relaxation_from_the_neutral's_structure_in_ωB97M-V_eV": -0.04, "the_orbital_that_is_emptied_in_ωB97M-V": {"percent_on": {"Ti 4s": 82, "Ti 3d": 10, "beyond the free atoms' filled and partly filled shells": 7}, "rms_radius_Å": 2.0, "without_that_electron_it_is_a": "triplet"}}, "attachment": {"vertical_electron_affinity": {"eV": {"ωB97M-V": 0.68, "PBE0-D3(BJ)": 0.53, "r²SCAN-D4": 0.47, "B2GP-PLYP-D3(BJ)": 0.63, "CCSD(T)": 0.81}, "agreement": "They agree on its sign, and span 0.34 eV (50% of ωB97M-V's).", "of_which_eV": {"spin–orbit": 0.0}}, "adiabatic_electron_affinity": {"eV": {"ωB97M-V": 0.73, "PBE0-D3(BJ)": 0.56, "r²SCAN-D4": 0.48, "B2GP-PLYP-D3(BJ)": 0.68, "CCSD(T)": 0.86}, "agreement": "They agree on its sign, and span 0.38 eV (52% of ωB97M-V's).", "of_which_eV": {"zero-point": 0.03, "spin–orbit": 0.0}}, "anion's_vertical_detachment_energy": {"eV": {"ωB97M-V": 0.73, "PBE0-D3(BJ)": 0.57, "r²SCAN-D4": 0.49, "B2GP-PLYP-D3(BJ)": 0.68, "CCSD(T)": 0.86}, "agreement": "They agree on its sign, and span 0.37 eV (51% of ωB97M-V's).", "of_which_eV": {"spin–orbit": 0.0}}, "the_ion's_relaxation_from_the_neutral's_structure_in_ωB97M-V_eV": -0.02, "the_extra_electron's_orbital_in_the_relaxed_anion_in_ωB97M-V": {"percent_on": {"Ti 4s": 76, "Ti 3d": 4, "beyond the free atoms' filled and partly filled shells": 18}, "rms_radius_Å": 2.8, "without_that_electron_it_is_a": "quartet"}}, "breaking": {"a_threshold_is": "The least energy that an electron has to bring, for two parts at rest in their lowest forms. An ion can appear later than that, since no barrier or rate of breaking is calculated, and attachment happens only at the molecule's resonances, which aren't calculated either. A negative threshold means that the step gives out energy. To break a bond into neutrals or an ion pair, an electron usually has to excite the molecule first, which can take several eV more than the energy given. Only the breaks that are listed were calculated, and another, such as one within a ligand or the loss of H2 or HX, may need less.", "breaks": [{"parts": [{"species": "Ti", "name": "titanium atom", "spins": {"Ti": "triplet", "Ti⁺": "quartet", "Ti⁻": "quartet"}, "in_ωB97M-V_eV": {"adiabatic ionisation energy": 6.6, "adiabatic electron affinity": 0.06}}, {"species": "NH2", "name": "amino radical", "spins": {"NH2": "doublet", "NH2⁺": "triplet", "NH2⁻": "singlet"}, "in_ωB97M-V_eV": {"adiabatic ionisation energy": 11.11, "adiabatic electron affinity": 0.67}}], "thresholds": [{"bond dissociation energy at 0 K": "Ti(NH2) → Ti + NH2", "eV": {"ωB97M-V": 3.27, "PBE0-D3(BJ)": 3.63, "r²SCAN-D4": 3.99, "B2GP-PLYP-D3(BJ)": 3.23, "CCSD(T)": 3.26}, "agreement": "They agree on its sign, and span 0.76 eV (23% of ωB97M-V's).", "of_which_eV": {"zero-point": -0.11, "spin–orbit": 0.0}}, {"dissociative ionisation": "e⁻ + Ti(NH2) → Ti⁺ + NH2 + 2 e⁻", "eV": {"ωB97M-V": 9.87, "PBE0-D3(BJ)": 10.05, "r²SCAN-D4": 10.11, "B2GP-PLYP-D3(BJ)": 10.05, "CCSD(T)": 10.34}, "agreement": "They agree on its sign, and span 0.47 eV (5% of ωB97M-V's).", "of_which_eV": {"zero-point": -0.11, "spin–orbit": 0.0}, "dissociation_energy_of_Ti(NH2)⁺_into_these_in_ωB97M-V_eV": 3.71}, {"dissociative ionisation": "e⁻ + Ti(NH2) → Ti + NH2⁺ + 2 e⁻", "eV": {"ωB97M-V": 14.38, "PBE0-D3(BJ)": 14.73, "r²SCAN-D4": 15.08, "B2GP-PLYP-D3(BJ)": 14.31, "CCSD(T)": 14.38}, "agreement": "They agree on its sign, and span 0.77 eV (5% of ωB97M-V's).", "of_which_eV": {"zero-point": -0.18, "spin–orbit": 0.0}, "dissociation_energy_of_Ti(NH2)⁺_into_these_in_ωB97M-V_eV": 8.22}, {"dissociative attachment": "e⁻ + Ti(NH2) → Ti⁻ + NH2", "eV": {"ωB97M-V": 3.21, "PBE0-D3(BJ)": 3.25, "r²SCAN-D4": 3.16, "B2GP-PLYP-D3(BJ)": 3.34, "CCSD(T)": 3.35}, "agreement": "They agree on its sign, and span 0.19 eV (6% of ωB97M-V's).", "of_which_eV": {"zero-point": -0.11, "spin–orbit": 0.0}, "dissociation_energy_of_Ti(NH2)⁻_into_these_in_ωB97M-V_eV": 3.94}, {"dissociative attachment": "e⁻ + Ti(NH2) → Ti + NH2⁻", "eV": {"ωB97M-V": 2.6, "PBE0-D3(BJ)": 3.09, "r²SCAN-D4": 3.46, "B2GP-PLYP-D3(BJ)": 2.58, "CCSD(T)": 2.53}, "agreement": "They agree on its sign, and span 0.93 eV (36% of ωB97M-V's).", "of_which_eV": {"zero-point": -0.13, "spin–orbit": 0.0}, "dissociation_energy_of_Ti(NH2)⁻_into_these_in_ωB97M-V_eV": 3.32}, {"ion pair": "e⁻ + Ti(NH2) → Ti⁺ + NH2⁻ + e⁻", "eV": {"ωB97M-V": 9.2, "PBE0-D3(BJ)": 9.51, "r²SCAN-D4": 9.57, "B2GP-PLYP-D3(BJ)": 9.4, "CCSD(T)": 9.62}, "agreement": "They agree on its sign, and span 0.42 eV (5% of ωB97M-V's).", "of_which_eV": {"zero-point": -0.13, "spin–orbit": 0.0}}]}], "notes": ["In ωB97M-V the lowest dissociative ionisation here is e⁻ + Ti(NH2) → Ti⁺ + NH2 + 2 e⁻, at 9.87 eV. It's the lowest in the other methods too.", "In ωB97M-V the lowest dissociative attachment here is e⁻ + Ti(NH2) → Ti + NH2⁻, at 2.60 eV. Another is lower in r²SCAN-D4."]}, "structures": [{"species": "Ti(NH2)", "spin": "quartet", "⟨S²⟩_in_ωB97M-V": 3.75, "spins_relaxed": ["doublet", "quartet"], "electronic_energies_of_other_low_spins_over_this_one_eV": {"doublet": {"ωB97M-V": 0.16, "PBE0-D3(BJ)": 0.41, "r²SCAN-D4": 0.42, "B2GP-PLYP-D3(BJ)": 0.38, "note": "This is a mixture of spins (⟨S²⟩ is 1.08 in ωB97M-V), so the pure doublet's gap may differ much."}}, "starts_relaxed": {"by the learned potential": 34, "by DFT": 10}, "in_ωB97X-D3(BJ)": {"parts": [{"part": "Ti", "count": 1, "Hirshfeld_charge_e": 0.24, "Hirshfeld_spin": 2.95}, {"part": "NH2", "count": 1, "distances_Å": {"Ti–N": 1.932}, "Hirshfeld_charge_e": -0.24, "Hirshfeld_spin": 0.06}], "zero_point_energy_eV": 0.636, "harmonic_wavenumbers_cm⁻¹": "426 475 647 1572 3530 3611", "atoms_Å": "Ti 0.000 0.000 0.000; N -0.536 0.900 -1.624; H -0.247 0.664 -2.567; H -1.161 1.696 -1.686"}}, {"species": "Ti(NH2)⁺", "spin": "triplet", "⟨S²⟩_in_ωB97M-V": 2.01, "spins_relaxed": ["singlet", "triplet", "quintet"], "electronic_energies_of_other_low_spins_over_this_one_eV": {"singlet": {"ωB97M-V": 0.42, "PBE0-D3(BJ)": 0.44, "r²SCAN-D4": 0.45, "B2GP-PLYP-D3(BJ)": 0.47, "note": "This is a mixture of spins (⟨S²⟩ is 0.98 in ωB97M-V), so the pure singlet's gap may differ much. It's probably about twice as large."}}, "starts_relaxed": {"by the learned potential": 24, "by DFT": 7}, "in_ωB97X-D3(BJ)": {"parts": [{"part": "Ti", "count": 1, "Hirshfeld_charge_e": 1.08, "Hirshfeld_spin": 1.99}, {"part": "NH2", "count": 1, "distances_Å": {"Ti–N": 1.872}, "Hirshfeld_charge_e": -0.08, "Hirshfeld_spin": 0.01}], "zero_point_energy_eV": 0.657, "harmonic_wavenumbers_cm⁻¹": "526 644 736 1589 3516 3592", "atoms_Å": "Ti 0.000 0.000 0.000; N -0.522 0.870 -1.574; H -0.203 0.658 -2.515; H -1.179 1.642 -1.644"}}, {"species": "Ti(NH2)⁻", "spin": "triplet", "⟨S²⟩_in_ωB97M-V": 2.01, "spins_relaxed": ["singlet", "triplet", "quintet"], "electronic_energies_of_other_low_spins_over_this_one_eV": {"singlet": {"ωB97M-V": 0.4, "PBE0-D3(BJ)": 0.43, "r²SCAN-D4": 0.43, "B2GP-PLYP-D3(BJ)": 0.47, "note": "This is a mixture of spins (⟨S²⟩ is 1.00 in ωB97M-V), so the pure singlet's gap may differ much. It's probably about twice as large."}}, "starts_relaxed": {"by the learned potential": 30, "by DFT": 8}, "in_ωB97X-D3(BJ)": {"parts": [{"part": "Ti", "count": 1, "Hirshfeld_charge_e": -0.63, "Hirshfeld_spin": 1.97}, {"part": "NH2", "count": 1, "distances_Å": {"Ti–N": 1.988}, "Hirshfeld_charge_e": -0.37, "Hirshfeld_spin": 0.03}], "zero_point_energy_eV": 0.61, "harmonic_wavenumbers_cm⁻¹": "225 427 555 1551 3497 3582", "atoms_Å": "Ti 0.000 0.000 0.000; N -0.556 0.928 -1.667; H -0.238 0.713 -2.608; H -1.215 1.698 -1.734"}}], "notes_on_the_results": {"doubts": ["ωB97M-V is 0.47 eV from CCSD(T) for e⁻ + Ti(NH2) → Ti⁺ + NH2 + 2 e⁻ (and over 0.35 eV for 1 more threshold), so the main value is unsure.", "The methods disagree on the spin of Ti: the quintet is lower in r²SCAN-D4, by up to 0.37 eV. The relaxed Ti is taken as the triplet in every method."]}, "run_times": ["search over shapes, conformers and spins, with the learned potential OrbMol-v2 (4 atoms): 14 s on 4 vCPUs (AMD EPYC).", "ωB97X-D3(BJ) relaxations of a neutral species, with its vibrations, and its single points in four functionals and with spin–orbit coupling, and its ions at that structure, its Hartree–Fock orbitals and its dipole in small fields, in PySCF, 3 runs (1 to 4 atoms): 36 to 405 s each on 4 vCPUs (AMD EPYC).", "CCSD(T) in a quadruple-zeta basis, in PySCF, 9 runs (1 to 4 atoms): 9 to 169 s each on 4 vCPUs (AMD EPYC, Intel Xeon).", "search over the ions' shapes, conformers and spins, with the learned potential OrbMol-v2, 2 runs (3 to 4 atoms): 15 to 16 s each on 4 vCPUs (AMD EPYC, Intel Xeon).", "ωB97X-D3(BJ) relaxations of a cation, with its vibrations, and its single points in four functionals and with spin–orbit coupling, in PySCF, 3 runs (1 to 4 atoms): 22 to 295 s each on 4 vCPUs (AMD EPYC).", "ωB97X-D3(BJ) relaxations of an anion, with its vibrations, and its single points in four functionals and with spin–orbit coupling, in PySCF, 3 runs (1 to 4 atoms): 26 to 307 s each on 4 vCPUs (AMD EPYC)."]}